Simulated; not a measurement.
{"formula": "BaVF4", "space_group": "Cmcm", "property": "shifts of the vibrations at Γ with pressure", "method": {"name": "harmonic modes at Γ, from force constants by displacements in r²SCAN+U, in cells with 2% less and more volume, with the shape and atoms relaxed, in the same magnetic order", "program": "The DFT code, with our own scripts for the modes and their slopes", "known_error": "We haven't tested a magnet's slopes against measurement, but in 14 insulators without moments, half of 62 measured slopes, all under 10 cm⁻¹ per GPa, were met within 0.4."}, "notes": ["A Grüneisen parameter is −d ln ν/d ln V, and a slope is that times the frequency over the bulk modulus, both at zero pressure and 0 K.", "A line whose frequency is imaginary or zero is given no shift.", "Under 50 cm⁻¹ neither a Grüneisen parameter nor a slope counts as a value, since a small error in the forces can change them much.", "In our tests, two codes' Grüneisen parameters differed by up to 0.15 for lines above 170 cm⁻¹, and mostly by up to 0.4 for those from 90 to 150, and none under 90 was compared. For a line near 90 cm⁻¹ that pressure softens fast, they were −5.9 and −4.4.", "Polar modes are taken at their transverse frequencies.", "The magnetic order lowers the symmetry, and so splits some lines. Their means are given.", "A negative frequency is an imaginary one.", "The remaining notes are on the crystal's structure and ground state.", "In our tests on five chlorides and bromides, the gap in r²SCAN with a U was up to 1.5 eV too narrow. We have tested no fluoride, whose gap may be several eV too narrow.", "r²SCAN+U can choose the wrong magnetic order, or give one to a crystal that really has none."], "caution": "Some of these results are doubtful; see the notes after them.", "structure": {"cell": {"a": 4.235, "b": 14.64, "c": 5.887}, "sites": [["Ba", "4c", 0, 0.3518, 0.25], ["V", "4c", 0, 0.0956, 0.25], ["F", "4a", 0, 0, 0], ["F", "4c", 0, 0.5924, 0.25], ["F", "8f", 0, 0.1912, 0.5033]], "relaxed_in": "r²SCAN+U (U = 1 eV on V)", "starting_structure": "a calculated one from the Alexandria database"}, "values": {"highest_mode_slope_cm-1_per_GPa": null, "highest_mode_gruneisen_parameter": null, "least_gruneisen_parameter_of_modes_from_50_cm-1": null, "modes": [{"frequency_cm-1": -93, "symmetry": "B1u", "allowed_in": "infrared", "gruneisen_parameter": null, "slope_cm-1_per_GPa": null, "kinetic_energy_and_motion": "F 89%"}, {"frequency_cm-1": 44, "symmetry": "B3u", "allowed_in": "infrared", "gruneisen_parameter": null, "slope_cm-1_per_GPa": null, "kinetic_energy_and_motion": "F 62%, Ba 24%"}, {"frequency_cm-1": 57, "symmetry": "B2u", "allowed_in": "infrared", "gruneisen_parameter": null, "slope_cm-1_per_GPa": null, "kinetic_energy_and_motion": "Ba 43%, F 41%, V 16%"}, {"frequency_cm-1": 75, "symmetry": "B1g", "allowed_in": "Raman", "gruneisen_parameter": null, "slope_cm-1_per_GPa": null, "kinetic_energy_and_motion": "Ba 86%"}, {"frequency_cm-1": 79, "symmetry": "Ag", "allowed_in": "Raman", "gruneisen_parameter": null, "slope_cm-1_per_GPa": null, "kinetic_energy_and_motion": "Ba 95%"}, {"frequency_cm-1": 80, "symmetry": "B3g", "allowed_in": "Raman", "gruneisen_parameter": null, "slope_cm-1_per_GPa": null, "kinetic_energy_and_motion": "Ba 85%"}, {"frequency_cm-1": 112, "symmetry": "Au", "allowed_in": "neither Raman nor infrared", "gruneisen_parameter": null, "slope_cm-1_per_GPa": null, "kinetic_energy_and_motion": "F 100%"}, {"frequency_cm-1": 112, "symmetry": "B1u", "allowed_in": "infrared", "gruneisen_parameter": null, "slope_cm-1_per_GPa": null, "kinetic_energy_and_motion": "F 61%, Ba 29%"}, {"frequency_cm-1": 139, "symmetry": "B3g", "allowed_in": "Raman", "gruneisen_parameter": null, "slope_cm-1_per_GPa": null, "kinetic_energy_and_motion": "F 86%"}, {"frequency_cm-1": 140, "symmetry": "B1g", "allowed_in": "Raman", "gruneisen_parameter": null, "slope_cm-1_per_GPa": null, "kinetic_energy_and_motion": "V 65%, F 24%"}, {"frequency_cm-1": 142, "symmetry": "B2u", "allowed_in": "infrared", "gruneisen_parameter": null, "slope_cm-1_per_GPa": null, "kinetic_energy_and_motion": "F 98%"}, {"frequency_cm-1": 155, "symmetry": "Ag", "allowed_in": "Raman", "gruneisen_parameter": null, "slope_cm-1_per_GPa": null, "kinetic_energy_and_motion": "F 82%, V 16%"}, {"frequency_cm-1": 170, "symmetry": "B3u", "allowed_in": "infrared", "gruneisen_parameter": null, "slope_cm-1_per_GPa": null, "kinetic_energy_and_motion": "F 53%, V 29%, Ba 17%"}, {"frequency_cm-1": 185, "symmetry": "B1u", "allowed_in": "infrared", "gruneisen_parameter": null, "slope_cm-1_per_GPa": null, "kinetic_energy_and_motion": "F 85%"}, {"frequency_cm-1": 201, "symmetry": "B3g", "allowed_in": "Raman", "gruneisen_parameter": null, "slope_cm-1_per_GPa": null, "kinetic_energy_and_motion": "F 86%"}, {"frequency_cm-1": 212, "symmetry": "Au", "allowed_in": "neither Raman nor infrared", "gruneisen_parameter": null, "slope_cm-1_per_GPa": null, "kinetic_energy_and_motion": "F 100%"}, {"frequency_cm-1": 218, "symmetry": "B2u", "allowed_in": "infrared", "gruneisen_parameter": null, "slope_cm-1_per_GPa": null, "kinetic_energy_and_motion": "F 73%, V 25%"}, {"frequency_cm-1": 223, "symmetry": "B1u", "allowed_in": "infrared", "gruneisen_parameter": null, "slope_cm-1_per_GPa": null, "kinetic_energy_and_motion": "F 77%, V 23%"}, {"frequency_cm-1": 227, "symmetry": "B3u", "allowed_in": "infrared", "gruneisen_parameter": null, "slope_cm-1_per_GPa": null, "kinetic_energy_and_motion": "F 81%"}, {"frequency_cm-1": 237, "symmetry": "Ag", "allowed_in": "Raman", "gruneisen_parameter": null, "slope_cm-1_per_GPa": null, "kinetic_energy_and_motion": "F 77%, V 22%"}, {"frequency_cm-1": 271, "symmetry": "B3g", "allowed_in": "Raman", "gruneisen_parameter": null, "slope_cm-1_per_GPa": null, "kinetic_energy_and_motion": "F 63%, V 36%"}, {"frequency_cm-1": 275, "symmetry": "Ag", "allowed_in": "Raman", "gruneisen_parameter": null, "slope_cm-1_per_GPa": null, "kinetic_energy_and_motion": "F 69%, V 29%"}, {"frequency_cm-1": 277, "symmetry": "B2u", "allowed_in": "infrared", "gruneisen_parameter": null, "slope_cm-1_per_GPa": null, "kinetic_energy_and_motion": "F 93%"}, {"frequency_cm-1": 285, "symmetry": "B2g", "allowed_in": "Raman", "gruneisen_parameter": null, "slope_cm-1_per_GPa": null, "kinetic_energy_and_motion": "F 100%"}, {"frequency_cm-1": 285, "symmetry": "B1g", "allowed_in": "Raman", "gruneisen_parameter": null, "slope_cm-1_per_GPa": null, "kinetic_energy_and_motion": "F 95%"}, {"frequency_cm-1": 386, "symmetry": "B1u", "allowed_in": "infrared", "gruneisen_parameter": null, "slope_cm-1_per_GPa": null, "kinetic_energy_and_motion": "F 81%, V 19%; stretches V–F"}, {"frequency_cm-1": 409, "symmetry": "B1g", "allowed_in": "Raman", "gruneisen_parameter": null, "slope_cm-1_per_GPa": null, "kinetic_energy_and_motion": "F 74%, V 26%; stretches V–F"}, {"frequency_cm-1": 410, "symmetry": "B3u", "allowed_in": "infrared", "gruneisen_parameter": null, "slope_cm-1_per_GPa": null, "kinetic_energy_and_motion": "F 75%, V 25%; stretches V–F"}, {"frequency_cm-1": 429, "symmetry": "B2u", "allowed_in": "infrared", "gruneisen_parameter": null, "slope_cm-1_per_GPa": null, "kinetic_energy_and_motion": "F 79%, V 21%; stretches V–F"}, {"frequency_cm-1": 432, "symmetry": "B3g", "allowed_in": "Raman", "gruneisen_parameter": null, "slope_cm-1_per_GPa": null, "kinetic_energy_and_motion": "F 52%, V 48%; stretches V–F"}, {"frequency_cm-1": 463, "symmetry": "Ag", "allowed_in": "Raman", "gruneisen_parameter": null, "slope_cm-1_per_GPa": null, "kinetic_energy_and_motion": "F 67%, V 33%; stretches V–F"}, {"frequency_cm-1": 530, "symmetry": "B1u", "allowed_in": "infrared", "gruneisen_parameter": null, "slope_cm-1_per_GPa": null, "kinetic_energy_and_motion": "F 78%, V 22%; stretches V–F"}, {"frequency_cm-1": 569, "symmetry": "B2u", "allowed_in": "infrared", "gruneisen_parameter": null, "slope_cm-1_per_GPa": null, "kinetic_energy_and_motion": "F 88%; stretches V–F"}], "bulk_modulus_GPa": 43, "percent_change_of_axes_for_1_percent_of_volume": {"a": 0.19, "b": 0.76, "c": 0.05}}, "ground_state": {"method": "r²SCAN+U", "program": "dft", "energy_above_hull_meV_per_atom": 21, "magnetic_order": "antiferromagnetic"}, "notes_on_the_results": {"notes": ["An imaginary frequency means that in r²SCAN+U the crystal would distort along that vibration. Moving the atoms along the vibration at 93i cm⁻¹ would lower the space group to Cmc2_1.", "No shift counts as a value, since the structure is unstable as calculated.", "Its harmonic spectrum, by frozen waves, has a mode of 93i cm⁻¹ at Γ, so the crystal may distort at 0 K, and all of this is for the undistorted structure.", "The remaining notes are on the crystal's structure and ground state.", "The crystal lies 21 meV per atom above another structure of this formula, one built by analogy in space group Cmc2_1."]}, "run_times": {"this_property": ["r²SCAN+U relaxation in a fixed cell, 7 runs (24 atoms, 120 k-points, spin-polarised): from 22 s (2 steps) to 59 s (5 steps) on 16 vCPUs (AMD EPYC), summing to 4.9 min.", "r²SCAN+U finite-difference Γ-point phonons with their ground state, 3 runs (24 atoms, 48 k-points, spin-polarised): 3.3 to 15 min each on 16 vCPUs, summing to 24 min.", "Together these used 7.6 vCPU-hours."]}}